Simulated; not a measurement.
{"formula": "Pr2Mn3Cu9As7", "space_group": "P-6", "property": "magnetic ground state among collinear orders", "method": {"name": "r²SCAN", "program": "our DFT code", "known_error": "On metals of V to Ni other than oxides and halides in our tests, it told rightly whether a magnet has a net moment or is an antiferromagnet in 82 of 96, made strong magnets' net moments 14% too large on average, and gave moments to 13 of 22 that have no magnetic order. Its competing phases and elements may have used any of our builds. Put on one zero, their energies agreed within 0.13 meV per atom in nine of ten, but about one magnetic run in fifty ended in another state."}, "notes": ["The moments are spins alone, and a site's is that within a sphere whose radius is about 0.4 of its atom's shortest bond.", "A label such as Cu3 counts that element's sites, in the structure's order.", "Moments that are too large can reverse the polarisation's sign, as they do in iron.", "Pr is calculated as trivalent, with its 4f electrons held in the core, so their moment and levels are left out. Its PAW file is pslibrary's, regenerated with an added f projector that was set by agreement with VASP.", "In our tests r²SCAN made most magnetic metals' net moments too large, a few by over half. A weak moment can be several times too large, and even a large one may not be real."], "caution": "Some of these results are doubtful; see the notes after them.", "values": {"magnetic_order_without_4f_moments": "ferrimagnetic", "kind_of_order_is_decided_in_this_method": false, "net_moment_without_4f_moments_μB_per_formula_unit": 4.84, "magnetisation_without_4f_moments_T": 0.17, "site_moments_without_4f_moments_μB": {"Mn": [4.11, -4.04], "Cu3": 0.02}, "spin_polarisation_at_fermi_level_percent_without_4f_moments": -6, "list_of_orders": [{"order": "spins opposed in 2/3 of the Mn–Mn pairs at 3.34 Å, none at 4.00 Å and none at 6.58 Å", "energy_meV_per_magnetic_atom": -103}, {"order": "the ground state's order (spins opposed in 2/3 of the Mn–Mn pairs at 3.34 Å, none at 4.00 Å and 2/3 at 6.58 Å)", "energy_meV_per_magnetic_atom": -103}, {"order": "spins opposed in none of the Mn–Mn pairs at 3.34 Å, all at 4.00 Å and 2/3 at 6.58 Å", "energy_meV_per_magnetic_atom": -86}, {"order": "spins opposed in none of the Mn–Mn pairs at 3.34 Å, all at 4.00 Å and none at 6.58 Å", "energy_meV_per_magnetic_atom": -81}, {"order": "parallel spins", "energy_meV_per_magnetic_atom": 0}]}, "structure": {"cell": {"a": 9.897, "c": 3.992}, "sites": [["Pr", "1a", 0, 0, 0], ["Pr", "1d", "1/3", "2/3", 0.5], ["Mn", "3j", 0.4469, 0.2123, 0], ["Cu", "3j", 0.0875, 0.7073, 0], ["Cu", "3k", 0.0377, 0.283, 0.5], ["Cu", "3k", 0.5056, 0.4556, 0.5], ["As", "1f", "2/3", "1/3", 0.5], ["As", "3j", 0.0801, 0.4495, 0], ["As", "3k", 0.2493, 0.2141, 0.5]], "relaxed_in": "r²SCAN", "starting_structure": "a measured one from the Crystallography Open Database"}, "ground_state": {"method": "r²SCAN", "program": "our DFT code", "energy_above_hull_meV_per_atom": 31}, "notes_on_the_results": {"notes": ["By their coarse meshes of k-points, the list's energies can be several meV off.", "The polarisation is averaged over about 0.1 eV, and is negative since it favours the minority spin.", "The magnetic order is undecided, since the lowest states are too close to rank with confidence. One of them has opposed spins and no net moment, and the values are for another. Spins are opposed in 2/3 of the Mn–Mn pairs at 3.27 Å and in none at 3.99 Å.", "This is the lowest state found from eight collinear starts. The list's distances and energies, per Mn, are from rougher runs with fewer k-points, on the structure relaxed from parallel spins. With the two compared states relaxed and with the full k-points, this state lies 106 meV per Mn below parallel spins. The order that is lowest in the list ends 0.2 meV per Mn above this one. The list leaves out further states, from −74 up.", "By our own fit to the orders' energies, the Mn–Mn pairs at 3.34 Å favour opposed spins, yet this order has 1/3 of them parallel. So a non-collinear order, which this search leaves out, may be lower.", "In its magnetic order, a distortion shifts atoms by up to 0.03 Å, which is averaged out in the structure that is given."]}}